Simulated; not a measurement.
{"property": "adsorption energy", "adsorbate": "C4F8", "adsorbate_name": "octafluorocyclobutane", "adsorbate_formula": "C4F8", "surface": "a free monolayer of MoS₂", "series": ["Adsorption of C4F8 on layered materials, changing the material"], "definition": "The energy of the slab with one adsorbate, less those of the relaxed clean slab and the free adsorbate, so that a negative one means binding. It has no zero-point, thermal or spin–orbit term.", "method": "Plane-wave PAW DFT, with a dipole correction and Gaussian smearing of 0.01 eV, extrapolated to none. r²SCAN+rVV10 relaxed the slabs at a cutoff of 570 eV with a shifted 2×2 mesh. rev-vdW-DF2, RPBE-D3, HSE06-D3 and ωB97M-V are self-consistent single points on those structures, at 510 eV (570 for ωB97M-V). D3 is the dftd3 library's, with zero damping for RPBE and Becke–Johnson damping for HSE06. The free adsorbate is in a box, at Γ, relaxed from a conformer that the learned potential OrbMol chose. The DFT code's cutoffs are the middle of a smooth edge, and its single points have its search for lower electronic states. The slab's runs have no spin, and that with the adsorbate was tested for a magnetic state.", "slab": "The sheet has the bulk crystal's lattice, and one atom is held so that it can't drift. Its cell has 32 S and 16 Mo, and one adsorbate on one side, which is 0.72 per nm².", "search": "The learned potential PET-MAD with D3 and another learned potential proposed poses from 240 starts and 48 further moves. DFT took a few steps in 10 trials, and went on to relax 4. The search was for the whole molecule, and didn't look for its reactions, whose products may lie much lower. Starts were put in contact, so a barrier may lie between the gas and a structure here.", "known_errors": "Against 9 measured energies of hydrocarbons, N₂ and CO on graphite or graphene, r²SCAN+rVV10 passed our check. It missed them by 0.01 eV on average (3% of their mean), and changes between like cases by 0.02 eV (7%). The other methods' errors in the energies were 6% in rev-vdW-DF2 and 6% in RPBE-D3. None of those adsorbates had F, so this case counts as unchecked. In 76 adsorptions of molecules on silicon and, less often, its oxide and nitride, mostly weak ones, the mean differences from our values corrected to CCSD(T) were 8% (0.05 eV) for r²SCAN+rVV10, 10% for rev-vdW-DF2, 12% for ωB97M-V, 15% for RPBE-D3 and 17% for HSE06-D3. In 70 random cases, two searches that were at least as thorough as this one differed by over 0.05 eV in five (by up to 1.2 eV, or about 50%), and in a sixth only one of them found a minimum with the molecule whole. So a lower structure is missed in a few per cent or more. In 25 cases, 1.3 to 2 times the area moved the energy by 0.02 eV on average (1%), and 0.19 at most. In 27 cases on nine crystalline faces, a slab half as thick again moved it by 0.01 eV on average (1%) and 0.08 at most, but on rutile TiO₂(110) the thickness moved it by up to 0.3 eV (12%).", "adsorption_energy_eV": {"r²SCAN+rVV10": -0.34, "rev-vdW-DF2": -0.27, "RPBE-D3": -0.23, "HSE06-D3": -0.32, "ωB97M-V": -0.38}, "agreement": "The 5 functionals agree on the sign. They span 0.15 eV, or 44% of r²SCAN+rVV10's value.", "in_r²SCAN+rVV10": {"geometry": {"about": "A bond here is a distance within 0.4 Å of the sum of two covalent radii, or 0.3 Å with H.", "binding": "No atom of it is within bonding distance of the surface, and it has no ordinary hydrogen bond.", "pair_that_comes_nearest_to_a_bond_ang": {"adsorbate F to surface S": 3.28}, "height_of_its_lowest_F_over_the_outermost_S_ang": 2.81, "largest_move_in_the_slab_but_for_H_ang": {"S": 0.01}, "shortest_distance_to_its_periodic_images_ang": 9.23}, "parts_of_the_energy_eV": {"straining_the_slab": 0.0, "straining_the_adsorbate": 0.0, "joining_the_two_in_those_shapes": -0.34}, "rVV10's_term_within_the_whole_eV": -0.27, "bader_charges_e": {"net_on_the_adsorbate's_atoms": -0.03}, "dipole_of_the_free_adsorbate_debye": 0.0, "shift_of_the_vacuum_level_on_adsorption_eV": -0.03, "structure": {"about": "In Å, from the slab's nearest atom, with z along the outward normal.", "cell_ang": [[12.693, 0.0, 0.0], [-6.346, 10.992, 0.0], [0.0, 0.0, 24.0]], "adsorbate": ["F -4.77 0.58 2.82", "C -3.60 0.64 3.46", "F -2.90 1.70 3.05", "C -2.75 -0.69 3.45", "F -3.46 -1.74 3.03", "F -1.59 -0.62 2.81", "C -2.65 -0.62 5.02", "F -1.44 -0.21 5.43", "F -3.01 -1.72 5.67", "C -3.70 0.55 5.03", "F -4.91 0.13 5.43", "F -3.35 1.64 5.69"], "nearest_atoms_of_the_slab": ["S 0.00 0.00 0.00", "S -6.35 0.00 0.00", "S -3.18 0.00 0.00", "S -4.76 -2.75 0.00", "S -1.59 2.75 0.00", "S -1.59 -2.75 0.00", "S -4.76 2.75 0.00", "Mo -4.76 0.91 -1.55", "Mo -3.18 -1.84 -1.55", "Mo -1.59 0.92 -1.55"]}}, "orbital_levels_from_the_vacuum_eV": {"about": "A thin slab's edges differ from a thick crystal's, and may be those of either face. An empty level within 1.2 eV of the vacuum is left out.", "r²SCAN+rVV10": {"clean_slab_over_the_whole_zone": {"highest_filled": -6.16, "lowest_empty": -4.4}, "free_adsorbate": {"highest_filled": -8.22, "lowest_empty": -1.9}, "clean_slab_on_the_mesh": {"highest_filled": -6.19, "lowest_empty": -4.34}, "with_the_adsorbate_on_the_mesh": {"highest_filled": -6.15, "lowest_empty": -4.31, "shares_of_those_on_the_adsorbate": [0.01, 0.0]}}, "HSE06": {"clean_slab_over_the_whole_zone": {"highest_filled": -6.38, "lowest_empty": -4.23}, "free_adsorbate": {"highest_filled": -9.23, "lowest_empty": -1.52}, "clean_slab_on_the_mesh": {"highest_filled": -6.44, "lowest_empty": -4.16}, "with_the_adsorbate_on_the_mesh": {"highest_filled": -6.41, "lowest_empty": -4.13, "shares_of_those_on_the_adsorbate": [0.0, 0.0]}}}, "runs_below": "They are those on the slab with its adsorbate, and any that ran out of memory. The references' had like inputs, and are left out with their warnings. The first steps were stopped after six on purpose, which the DFT code can call a failure.", "run_times": ["relaxations with a learned potential, and not DFT (60 atoms): 10 s on one shared H100.", "search for poses with the learned potential PET-MAD-S 1.6.0 and D3 (60 atoms): 510 s on 16 vCPUs (AMD EPYC).", "r²SCAN+rVV10 first steps from several poses in the DFT code, 3 runs (60 atoms): 289 to 701 s each on 8 vCPUs (AMD EPYC).", "r²SCAN+rVV10 relaxation, 4 runs (60 atoms): 51 to 68 s each on 8 vCPUs (AMD EPYC).", "r²SCAN+rVV10 single point, 2 runs (60 atoms): 610 to 628 s each on 8 vCPUs (AMD EPYC).", "rev-vdW-DF2 and RPBE single points (60 atoms): 68 s on 8 vCPUs (AMD EPYC).", "HSE06 single point (60 atoms): 21 s on one H200.", "ωB97M-V single point (60 atoms): 39 s on one H200."]}